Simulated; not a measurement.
{"formula": "Y2Ti2Si2C", "space_group": "I4/mmm", "property": "electric field gradients and quadrupole couplings", "method": {"name": "r²SCAN", "program": "dft", "known_error": "In our tests on 74 crystals, none a known magnet or with a U, 83 quadrupole couplings lay typically 10% from the measured ones, but small ones can be far off, and in four salts with nearly degenerate d orbitals Fe's Mössbauer splittings were mostly 1.6 to 3 times too large."}, "notes": ["The gradients are for atoms at rest. Vzz is the tensor's principal value of largest size. A coupling is the size of eQVzz/h, for the isotope's tabulated quadrupole moment Q (Stone, IAEA, INDC(NDS)-0833, 2021).", "The gradients are those of the magnetic state, whose order, uneven filling of the orbitals or slight distortion can give a site a gradient or an asymmetry that the structure's symmetry forbids. Where it makes a site's atoms differ, the largest is given. An NQR line leaves out the hyperfine field of that order, which would split it.", "The remaining notes are on the crystal's structure and ground state.", "r²SCAN can give a metal moments that are too large, or that the real one lacks, and can choose the wrong order."], "caution": "Some of these results are doubtful; see the notes after them.", "structure": {"cell": {"a": 4.147, "c": 14.948}, "sites": [["Y", "4e", 0, 0, 0.1676], ["Ti", "4c", 0, 0.5, 0], ["Si", "4e", 0, 0, 0.3761], ["C", "2a", 0, 0, 0]], "relaxed_in": "r²SCAN", "starting_structure": "a calculated one from the Alexandria database"}, "values": {"sites": {"Y": {"Vzz_1e21_V_per_m2": -5.97, "asymmetry": 0.0}, "Ti": {"Vzz_1e21_V_per_m2": -11.8, "asymmetry": 0.01, "Vzz_axis": "at right angles to c (towards a neighbouring C)", "isotope": "49Ti", "quadrupole_coupling_size_MHz": 70.6, "highest_NQR_line_MHz": 15.1}, "Si": {"Vzz_1e21_V_per_m2": -0.26, "asymmetry": 0.0}, "C": {"Vzz_1e21_V_per_m2": 1.41, "asymmetry": 0.0}}}, "ground_state": {"method": "r²SCAN", "program": "dft", "energy_above_hull_meV_per_atom": 5, "magnetic_order": "ferromagnetic"}, "notes_on_the_results": {"notes": ["Among the atoms of Ti, Vzz lies along 2 different directions.", "At Y, Si and C, a coarser mesh of k-points may change the gradient by up to a quarter, or by 0.04 × 10²¹ V/m² where it is small."]}, "run_times": {"this_property": ["r²SCAN single point with electric field gradients, 2 runs (7 atoms, spin-polarised): 23 s (3,087 k-points) and 23 s (1,728 k-points) on 16 vCPUs (AMD EPYC)."]}}